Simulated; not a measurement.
{"formula": "Ta3WMo2", "space_group": "P4/mmm", "property": "Bader charges", "method": {"name": "r²SCAN, with Bader's analysis of the density", "program": "our DFT code", "known_error": "In our tests on over 100 crystals, our DFT code's and VASP's mean charges of an element differed by 0.01 e in the median, and by about 0.3 e at most, in perchlorates, where our DFT code's match a calculation with all the electrons."}, "notes": ["Sites are numbered by element in the order of the structure's list, and are given only where an element's atoms differ by 0.05 e or more.", "A Bader charge is not an oxidation state: in a salt it's usually smaller, and in an alloy it also counts how the atoms share the space.", "Our own script averages the atoms' charges, and gives any maximum of the density on a bond between two like atoms of a non-metal or metalloid to those atoms.", "Electrons between the atoms, as in an electride, count as an atom's unless the density has a maximum there.", "The values leave out spin–orbit coupling."], "structure": {"cell": {"a": 3.219, "c": 9.664}, "sites": [["Ta", "1a", 0, 0, 0], ["Ta", "2g", 0, 0, 0.3322], ["W", "1d", 0.5, 0.5, 0.5], ["Mo", "2h", 0.5, 0.5, 0.1665]], "relaxed_in": "r²SCAN", "starting_structure": "a calculated one from the Alexandria database"}, "values": {"mean_charges_e": {"Ta": 0.61, "W": -0.73, "Mo": -0.55}, "charges_of_unlike_sites_e": {"Ta1": 0.56, "Ta2": 0.63}, "mean_basin_volumes_Å3": {"Ta": 15.2, "W": 19.0, "Mo": 17.7}}, "ground_state": {"method": "r²SCAN", "program": "our DFT code", "energy_above_hull_meV_per_atom": 5, "magnetic_order": "none"}, "run_times": {"this_property": ["Our DFT code, r²SCAN single point with Bader charges (6 atoms, 864 k-points): 31 s on 4 vCPUs (AMD EPYC)."]}}